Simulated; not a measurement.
{"defect": "a vacancy of O", "place": "0.6 Å into the amorphous ZrO₂ from interface 1, amorphous ZrO₂ under amorphous Al₂O₃", "stack": "amorphous ZrO₂ on amorphous Al₂O₃", "series": ["the O vacancy in a stack of amorphous ZrO₂ on amorphous Al₂O₃, by its depth at interface 1, amorphous ZrO₂ under amorphous Al₂O₃"], "model": "The clean cell has 250 atoms and is 11.0 × 11.0 Å in the plane. It repeats 12 Å of amorphous ZrO₂ and 11 Å of amorphous Al₂O₃, with no vacuum. The periodic stack has 12 Å of amorphous ZrO₂ and 11 Å of amorphous Al₂O₃, with two abrupt interfaces and no hydrogen. Both glasses were melted and quenched together, with walls to keep their cations from mixing, on the learned potential NEP89, and then annealed on the learned potential PET-MAD, while a restraint kept the layers from polarising along the normal. This one was chosen from 8 that r²SCAN relaxed, by their energies, gaps, built-in fields and odd coordinations. It was made with Hf, of which Zr then replaced all. r²SCAN aged it by keeping whichever of 294 local disturbances lowered it, and relaxed its atoms and its period at a fixed area. The glass rearranged a little on that replacement, with atoms moving by up to 1.3 Å. It is one model of many possible local structures.", "method": "Plane-wave PAW DFT in our DFT code, with waves that fade out about a cutoff of 510 eV and end at 561, the one k-point (¼, ¼, ¼) and 0.01 eV of Gaussian smearing. The meta-GGA r²SCAN and the screened hybrid HSE06 each relaxed all the atoms, at a fixed lattice. The learned potential PET-MAD, which knows no charge, relaxed 34 starts near this site and proposed 2 forms. Rough neutral single points, and then the relaxed states' orbitals, suggested which charges could be stable with the Fermi level between about -0.2 and 5.4 eV on HSE06's scale below. No charge past ±4 was tried, nor past ±2 in a cell that differs from the clean one only by an O atom or an added H. r²SCAN relaxed the likeliest forms, and some that were built by rule, with the charge +2, +1, 0, −1 or −2. In each charge that it held, it also relaxed any new form among the lowest two that another learned potential found from those forms and 32 or more distortions. That search had two rounds, whose starts and forms are counted together, repeats included. The second had more and other distortions, and handed up to twice as many forms to r²SCAN. HSE06 relaxed the lowest of them and further starts, with the charge +2, +1, 0 or −1. Each charge's lowest state was then solved again, in every functional, with a free spin and a search for lower electronic states. A charge counts only if it stays at the defect. Its periodic images are removed by this study's own solution of Komsa and Pasquarello's model, with a Gaussian charge and a fitted dipole between layers of calculated permittivity, lined up at the far atoms. As a check, HSE06 relaxed each state again in a cell of twice the area, without that search. A layer's band edges are calculated apart, in the same functional on a k-mesh, and lined up by the potential at its inner atoms. They are the bulk material's, and lack a thin layer's confinement, though a monolayer's are those of the lone sheet. A crystal's have r²SCAN's shift from spin–orbit coupling, which nothing else has, and a glass's lie in the tails of its bands. No energy has vibrations or temperature.", "known_errors": "Against 10 measured levels of dangling bonds at Si and SiC under SiO₂, HSE06 was 0.58 eV off on average (28% of the gap). That failed our check, as it did no better between like cases than predicting no change. On Si its +1/0 levels were on average 0.31 eV too low (28%), and its 0/−1 levels 0.13 eV too high (12%). On SiC those of a C adatom over a second-layer C, which may not be the measured centre, were 2.01 eV too high (62%). Against 46 measured levels of main-group defects in bulk crystals, placed in the middle of such stacks' channels, HSE06 gave a value for 43, and was 0.13 eV off on average (7% of the gap). That missed our marks, but beat predicting no change between like cases. Against 24 measured levels of transition metals placed likewise, HSE06 was 0.18 eV off on average (13% of the gap). That passed our check. Against 9 measured levels in insulators, which are less surely assigned, HSE06 gave a value for 7, and was 0.54 eV off on average (8% of the insulator's calculated gap), mostly too low. That missed our marks, but beat predicting no change between like cases. Against 36 measured valence offsets at insulators, HSE06 was 0.73 eV off on average (36% of their size), mostly too low. That missed our marks, but beat predicting no change between like cases. HSE06's isotropic hyperfine couplings were a median of 22% from 9 measured ones. That missed our marks, but beat predicting no change between like cases. A 4×4 k-mesh moved r²SCAN's formation energies of seven defects by up to 0.03 eV (about 1%) in a stack on Si that is 12 Å wide, and a Si vacancy's by 0.18 eV (about 5%) in one of 11 Å. The search for forms had one round unless the method says two, and it can miss a lower one, above all in a glass. After one round, a harder search put some charge over 0.1 eV lower in r²SCAN in 18 of 70 random defects, by 0.55 eV on average (19% of those formation energies) and up to 1.3. After two, a third round did so in 8 of 50 others, by 0.47 eV on average (23% of those formation energies) and up to 1.0. A state with fewer than two unpaired electrons had our DFT code's light search for lower electronic states, and its standard one lowered none of 180 such states. In 139 defects, VASP's r²SCAN levels on the same structures differed by 0.02 eV on average (0.8% of the first layer's HSE06 gap).", "notes": ["A cell of twice the area moves HSE06's energy of charge +2 by -1.02 eV, so the values aren't converged to better than that.", "In a cell of twice the area, charge +2 and +1 relaxed to other bonds, which is part of its change there.", "No vacancy was annealed. An ionic glass can close up around an ionised one, so charge +2 may reach lower forms, which would raise its levels. In two bulk cells of amorphous IGZO, anneals gained 0.5 to 0.9 eV, though much of that may have been the glass's own ageing.", "A level within about 1 eV of an edge of amorphous ZrO₂ may be that of a carrier which the glass traps by itself, beside the defect."], "conventions": "Edges, levels and orbitals count from each functional's own valence edge of amorphous ZrO₂, where that layer comes nearest to the defect. A formation energy has the Fermi level there, and exchanges atoms with O₂ molecules. Atoms keep their numbers in the clean stack. The near atoms' places count from the defect's centre, with z across the layers. Each is at its periodic image nearest that, so a bond may cross the cell's edge. An IAO charge is an atom's charge in our DFT code's intrinsic atomic orbitals. A distortion includes any shift of whole layers against each other, which so small a cell can exaggerate.", "the_site_in_the_clean_stack_in_HSE06": {"atoms": [{"atom": "O210", "bonds_angstrom": ["Zr 2.042", "Zr 2.113", "Zr 2.219"], "bond_angles_degrees": [96.1, 109.2, 112.3], "iao_charge": -0.76}], "distances_between_its_neighbours_angstrom": [3.17, 3.39, 3.6]}, "band_edges_eV": {"HSE06": {"amorphous ZrO₂": {"valence": 0.0, "conduction": 5.06}, "amorphous Al₂O₃": {"valence": -0.05, "conduction": 5.39}}, "HISS": {"amorphous ZrO₂": {"valence": 0.0, "conduction": 5.85}, "amorphous Al₂O₃": {"valence": -0.12, "conduction": 6.39}}, "TASK": {"amorphous ZrO₂": {"valence": 0.0, "conduction": 4.67}, "amorphous Al₂O₃": {"valence": 0.02, "conduction": 6.14}}, "r²SCAN": {"amorphous ZrO₂": {"valence": 0.0, "conduction": 3.99}, "amorphous Al₂O₃": {"valence": 0.04, "conduction": 4.41}}}, "lowest held charges as the Fermi level rises through the gap of amorphous ZrO₂": {"HSE06": ["+2", "+1", "0"], "HISS": ["+2", "+1", "0"], "TASK": ["+2", "0"], "r²SCAN": ["+2", "+1", "0"]}, "charge_transition_levels": [{"charges": "+2/+1", "eV": {"HSE06": 4.0, "HISS": 4.58, "TASK": 3.7, "r²SCAN": 3.22}, "against amorphous ZrO₂": {"in the gap": ["HSE06", "HISS", "TASK", "r²SCAN"]}, "in_HSE06": {"both_charges_can_be_the_lowest": true, "mass_weighted_distortion_angstrom_root_u": 3.6, "note": "The two charges differ in their bonds, so the distortion and any relaxation energy include that rebonding, which may have a barrier.", "from the edges of amorphous ZrO₂, eV": {"over_valence": 4.0, "under_conduction": 1.07}, "from the edges of amorphous Al₂O₃, eV": {"over_valence": 4.04, "under_conduction": 1.39}, "at the fixed atoms of charge +2": {"vertical_level_eV": 5.01, "relaxation_energy_eV": 1.01}, "at the fixed atoms of charge +1": {"vertical_level_eV": 2.61, "relaxation_energy_eV": 1.39}, "eV in a cell of twice the area": 5.11}}, {"charges": "+1/0", "eV": {"HSE06": 4.02, "HISS": 4.66, "TASK": 3.56, "r²SCAN": 3.28}, "against amorphous ZrO₂": {"in the gap": ["HSE06", "HISS", "TASK", "r²SCAN"]}, "in_HSE06": {"both_charges_can_be_the_lowest": true, "mass_weighted_distortion_angstrom_root_u": 12.4, "note": "The two charges differ in their bonds, so the distortion and any relaxation energy include that rebonding, which may have a barrier.", "note_on_the_distortion": "Its largest move is O52's, about 6 Å from the defect, and may be a rearrangement of the stack's own. The atoms within 5 Å of the defect give 8.2 Å√u.", "from the edges of amorphous ZrO₂, eV": {"over_valence": 4.02, "under_conduction": 1.04}, "from the edges of amorphous Al₂O₃, eV": {"over_valence": 4.07, "under_conduction": 1.37}, "at the fixed atoms of charge +1": {"vertical_level_eV": 5.07, "relaxation_energy_eV": 1.05}, "at the fixed atoms of charge 0": {"vertical_level_eV": 2.94, "relaxation_energy_eV": 1.08}, "eV in a cell of twice the area": 3.92}}], "U = E(q+1) + E(q−1) − 2E(q), in eV, by q": {"+1": {"HSE06": 0.02, "HISS": 0.07, "TASK": -0.14, "r²SCAN": 0.06}}, "charge_states": [{"charge": "+2", "formation_energy_eV": {"HSE06": -2.32, "HISS": -3.14, "r²SCAN": -0.58}, "in_HSE06": {"net_spin_moment_mu_B": 0, "atoms": [{"atom": "Zr2", "bonds_angstrom": {"O48": 1.98, "O226": 2.006, "O221": 2.077, "O247": 2.085, "O50": 2.139}, "iao_charge": 1.66, "iao_charge_in_the_clean_stack": 1.62}, {"atom": "Zr17", "bonds_angstrom": {"O197": 2.037, "O50": 2.07, "O201": 2.106, "O85": 2.116, "O93": 2.16, "O81": 2.286}, "iao_charge": 1.7, "iao_charge_in_the_clean_stack": 1.7}, {"atom": "Zr12", "bonds_angstrom": {"O53": 2.035, "O104": 2.092, "O64": 2.115, "O93": 2.132, "O54": 2.146, "O48": 2.159}, "iao_charge": 1.63, "iao_charge_in_the_clean_stack": 1.6}, {"atom": "Zr4", "bonds_angstrom": {"O77": 2.049, "O250": 2.119, "O54": 2.133, "O41": 2.134, "O114": 2.161, "O246": 2.261, "O234": 2.51}, "iao_charge": 1.61, "iao_charge_in_the_clean_stack": 1.61}, {"atom": "O53", "bonds_angstrom": {"Zr27": 2.001, "Zr12": 2.035}, "bond_angles_degrees": [123.4], "iao_charge": -0.79, "iao_charge_in_the_clean_stack": -0.8}, {"atom": "Zr7", "bonds_angstrom": {"O102": 2.044, "O249": 2.055, "O84": 2.076, "O207": 2.115, "O109": 2.177, "O193": 2.236, "O114": 2.718}, "iao_charge": 1.56, "iao_charge_in_the_clean_stack": 1.57}, {"atom": "O52", "bonds_angstrom": {"Zr9": 2.098, "Zr5": 2.12, "Zr36": 2.343, "Zr16": 2.344}, "bond_angles_degrees": [93.5, 98.6, 103.5, 104.8, 122.1, 136.4], "iao_charge": -0.81, "iao_charge_in_the_clean_stack": -0.8}, {"atom": "Zr16", "bonds_angstrom": {"O175": 1.977, "O70": 2.056, "O84": 2.091, "O72": 2.164, "O59": 2.205, "O52": 2.344}, "iao_charge": 1.63, "iao_charge_in_the_clean_stack": 1.61}], "distances_across_the_defect_angstrom": {"Zr2–Zr12": 3.68, "Zr2–Zr17": 3.77, "Zr17–Zr12": 3.96}, "new_bonds_angstrom": {"Zr4–O234": 2.51, "Zr19–O215": 2.23, "Zr31–O99": 2.43, "Zr36–O52": 2.34}, "broken_bonds_angstrom": {"Zr4–O53": 3.01, "Zr7–O52": 3.53, "Zr16–O99": 2.92, "Zr20–O194": 2.9, "Zr33–O215": 2.91, "Zr36–O184": 3.23, "Zr40–O50": 3.28}, "largest_move_of_a_host_atom_angstrom": {"within 5 Å": 0.77, "beyond": 0.79}, "localised_orbitals": [{"eV": 4.69, "spin": "both", "filling": 0.0, "share_on_the_near_atoms": 0.52, "largest_shares": {"Zr2": 0.25, "Zr15": 0.1, "Zr17": 0.08, "Zr40": 0.07}}], "included_correction_for_periodic_images_eV": 0.14, "near_atoms_angstrom": {"O48": [1.53, -0.41, -0.84], "O93": [-1.37, 0.98, -1.33], "O50": [-1.24, -1.59, -0.78], "Zr17": [-2.33, -0.16, 0.23], "Zr2": [0.78, -2.19, -0.4], "Zr12": [0.61, 1.06, -2.13], "O100": [-0.11, -0.93, 2.49], "O81": [-1.61, 1.3, 1.85], "O64": [2.04, 1.95, -0.85], "Al172": [-0.17, 0.88, 2.95], "O221": [-0.49, -3.37, 0.74], "O196": [0.47, 2.53, 2.36], "O201": [-2.62, -1.69, 1.64], "O117": [-0.07, 3.59, -0.01], "Al123": [-0.96, -2.58, 2.33], "O104": [0.05, -0.32, -3.6], "Al148": [-1.01, 3.14, 1.46], "O247": [2.5, -2.58, 0.71], "O226": [0.27, -3.05, -2.13], "O53": [-0.19, 2.86, -2.66], "O85": [-3.67, -0.41, -1.38], "O197": [-3.9, 0.96, 0.91], "O54": [2.19, 1.42, -3.54], "Zr27": [-1.62, 3.78, -1.61], "O41": [2.32, 4.27, -2.27], "O59": [-2.31, 1.81, -4.62], "O246": [0.59, 2.36, -5.23], "Zr9": [4.25, 0.66, -3.87], "Zr4": [2.31, 3.43, -4.23], "O72": [-4.62, 1.39, -3.84], "O250": [4.31, 2.75, -3.99], "O77": [1.15, 5.11, -4.35], "Zr36": [-4.12, -1.86, -5.24], "Zr16": [-4.05, 1.49, -5.93], "O249": [2.63, 0.56, -6.94], "O175": [-3.48, -0.28, -6.61], "O52": [5.31, -0.13, -5.49], "O114": [2.82, 3.44, -6.33], "Zr5": [3.86, -1.19, -6.62], "O70": [-2.64, 2.55, -6.98], "O234": [3.84, 5.35, -4.75], "O84": [5.35, 2.43, -6.9], "Zr7": [3.86, 1.7, -8.14], "O207": [4.89, -0.15, -8.29], "O193": [2.69, 0.64, -9.72], "O102": [3.4, 3.55, -8.87], "O109": [4.95, 1.82, -10.02]}}, "change of HSE06's formation energy in a cell of twice the area, eV": -1.02, "higher_forms_without_the_electronic_search": {"r²SCAN": [{"eV_higher": 0.09, "net_spin_moment_mu_B": 0, "new_bonds_angstrom": {"Zr4–O234": 2.56, "Zr19–O215": 2.37, "Zr40–O111": 2.67}, "broken_bonds_angstrom": {"Zr40–O50": 3.28}}]}}, {"charge": "+1", "formation_energy_eV": {"HSE06": 1.68, "HISS": 1.44, "r²SCAN": 2.64}, "in_HSE06": {"net_spin_moment_mu_B": 1, "atoms": [{"atom": "Zr2", "bonds_angstrom": {"O48": 1.989, "O226": 2.103, "O221": 2.107, "O247": 2.139, "O50": 2.229}, "iao_charge": 1.41, "iao_charge_in_the_clean_stack": 1.62}, {"atom": "Zr17", "bonds_angstrom": {"O197": 2.065, "O50": 2.095, "O201": 2.098, "O85": 2.16, "O93": 2.177, "O81": 2.367}, "iao_charge": 1.61, "iao_charge_in_the_clean_stack": 1.7}, {"atom": "Zr12", "bonds_angstrom": {"O53": 2.042, "O104": 2.102, "O64": 2.114, "O93": 2.127, "O54": 2.138, "O48": 2.143}, "iao_charge": 1.61, "iao_charge_in_the_clean_stack": 1.6}, {"atom": "Zr4", "bonds_angstrom": {"O77": 2.049, "O41": 2.114, "O250": 2.126, "O54": 2.131, "O114": 2.183, "O246": 2.269, "O234": 2.503}, "iao_charge": 1.61, "iao_charge_in_the_clean_stack": 1.61}, {"atom": "O53", "bonds_angstrom": {"Zr27": 2.0, "Zr12": 2.042}, "bond_angles_degrees": [122.6], "iao_charge": -0.79, "iao_charge_in_the_clean_stack": -0.8}, {"atom": "Zr7", "bonds_angstrom": {"O249": 2.042, "O102": 2.044, "O84": 2.067, "O207": 2.122, "O109": 2.186, "O193": 2.241, "O114": 2.721}, "iao_charge": 1.56, "iao_charge_in_the_clean_stack": 1.57}, {"atom": "O52", "bonds_angstrom": {"Zr9": 2.095, "Zr5": 2.109, "Zr16": 2.341, "Zr36": 2.384}, "bond_angles_degrees": [93.4, 98.4, 103.4, 104.8, 122.2, 136.8], "iao_charge": -0.81, "iao_charge_in_the_clean_stack": -0.8}, {"atom": "Zr16", "bonds_angstrom": {"O175": 1.977, "O70": 2.061, "O84": 2.097, "O72": 2.153, "O59": 2.195, "O52": 2.341}, "iao_charge": 1.62, "iao_charge_in_the_clean_stack": 1.61}], "distances_across_the_defect_angstrom": {"Zr2–Zr17": 3.52, "Zr2–Zr12": 3.55, "Zr17–Zr12": 3.93}, "new_bonds_angstrom": {"Zr4–O234": 2.5, "Zr19–O215": 2.24, "Zr31–O99": 2.43, "Zr36–O52": 2.38}, "broken_bonds_angstrom": {"Zr4–O53": 2.95, "Zr7–O52": 3.52, "Zr16–O99": 2.9, "Zr20–O194": 2.83, "Zr33–O215": 2.85, "Zr36–O184": 3.21}, "largest_move_of_a_host_atom_angstrom": {"within 5 Å": 0.51, "beyond": 0.78}, "hirshfeld_spins": {"Zr2": 0.46, "Zr17": 0.21}, "hyperfine_couplings_MHz": [{"atom": "Zr2", "isotope": "Zr-91", "isotropic": -183.7, "principal_values": [-198.1, -187.4, -165.5]}, {"atom": "Zr17", "isotope": "Zr-91", "isotropic": -34.5, "principal_values": [-51.4, -29.8, -22.2]}, {"atom": "O100", "isotope": "O-17", "isotropic": -39.3, "principal_values": [-48.1, -34.9, -34.8]}, {"atom": "O50", "isotope": "O-17", "isotropic": -3.5, "principal_values": [-9.1, -1.5, -0.1]}], "localised_orbitals": [{"eV": 3.06, "spin": "up", "filling": 1.0, "share_on_the_near_atoms": 0.84, "largest_shares": {"Zr2": 0.39, "Zr17": 0.16, "O50": 0.07, "O100": 0.07}}, {"eV": 4.78, "spin": "down", "filling": 0.0, "share_on_the_near_atoms": 0.64, "largest_shares": {"Zr2": 0.2, "Zr17": 0.17, "Zr23": 0.06, "Zr12": 0.05}}], "included_correction_for_periodic_images_eV": 0.03, "near_atoms_angstrom": {"O48": [1.69, -0.45, -1.05], "Zr2": [0.69, -2.02, -0.36], "O93": [-1.36, 0.98, -1.38], "Zr17": [-2.27, -0.21, 0.2], "O50": [-1.41, -1.67, -1.03], "Zr12": [0.62, 1.05, -2.14], "O100": [-0.15, -0.93, 2.63], "O81": [-1.6, 1.31, 1.89], "O64": [2.01, 1.93, -0.82], "Al172": [-0.16, 0.89, 2.97], "O221": [-0.55, -3.32, 0.75], "O196": [0.49, 2.53, 2.36], "O201": [-2.62, -1.71, 1.63], "O117": [-0.07, 3.6, 0.0], "Al148": [-1.01, 3.14, 1.47], "Al123": [-0.97, -2.56, 2.34], "O247": [2.44, -2.56, 0.74], "O104": [0.05, -0.33, -3.62], "O226": [0.23, -3.06, -2.13], "O53": [-0.15, 2.87, -2.66], "O85": [-3.71, -0.4, -1.4], "O197": [-3.83, 0.95, 0.89], "Zr27": [-1.6, 3.77, -1.62], "O54": [2.19, 1.43, -3.54], "O41": [2.34, 4.27, -2.26], "O59": [-2.31, 1.79, -4.63], "O246": [0.58, 2.36, -5.23], "Zr9": [4.25, 0.68, -3.87], "Zr4": [2.3, 3.45, -4.21], "O72": [-4.63, 1.4, -3.85], "O250": [4.3, 2.77, -4.0], "O77": [1.15, 5.14, -4.32], "Zr36": [-4.11, -1.88, -5.24], "Zr16": [-4.05, 1.49, -5.93], "O249": [2.64, 0.57, -6.94], "O175": [-3.49, -0.28, -6.6], "O52": [5.3, -0.12, -5.5], "O114": [2.81, 3.44, -6.33], "Zr5": [3.85, -1.18, -6.61], "O70": [-2.64, 2.55, -6.99], "O234": [3.83, 5.35, -4.75], "O84": [5.35, 2.43, -6.9], "Zr7": [3.86, 1.7, -8.14], "O207": [4.89, -0.15, -8.3], "O193": [2.69, 0.64, -9.73], "O102": [3.39, 3.55, -8.87], "O109": [4.95, 1.82, -10.03]}}, "change of HSE06's formation energy in a cell of twice the area, eV": 0.1, "higher_forms_without_the_electronic_search": {"r²SCAN": [{"eV_higher": 0.09, "net_spin_moment_mu_B": 1, "broken_bonds_angstrom": {"Zr7–O52": 3.11}}]}}, {"charge": "0", "formation_energy_eV": {"HSE06": 5.7, "HISS": 6.09, "r²SCAN": 5.92}, "in_HSE06": {"net_spin_moment_mu_B": 0, "atoms": [{"atom": "Zr2", "bonds_angstrom": {"O48": 1.979, "O226": 2.118, "O221": 2.153, "O247": 2.184, "O50": 2.219}, "iao_charge": 1.28, "iao_charge_in_the_clean_stack": 1.62}, {"atom": "Zr17", "bonds_angstrom": {"O50": 2.075, "O197": 2.12, "O201": 2.125, "O85": 2.179, "O93": 2.307, "O81": 2.422}, "iao_charge": 1.48, "iao_charge_in_the_clean_stack": 1.7}, {"atom": "Zr12", "bonds_angstrom": {"O53": 2.092, "O104": 2.116, "O64": 2.126, "O93": 2.132, "O48": 2.16, "O54": 2.201}, "iao_charge": 1.45, "iao_charge_in_the_clean_stack": 1.6}], "distances_across_the_defect_angstrom": {"Zr2–Zr12": 3.23, "Zr2–Zr17": 3.37, "Zr17–Zr12": 3.64}, "largest_move_of_a_host_atom_angstrom": {"within 5 Å": 0.16, "beyond": 0.09}, "localised_orbitals": [{"eV": 3.29, "spin": "both", "filling": 1.0, "share_on_the_near_atoms": 0.88, "largest_shares": {"Zr2": 0.28, "Zr17": 0.2, "Zr12": 0.13, "O50": 0.06}}], "included_correction_for_periodic_images_eV": 0.0, "near_atoms_angstrom": {"Zr2": [0.74, -1.88, -0.37], "Zr17": [-2.13, -0.19, 0.13], "Zr12": [0.62, 0.92, -1.98], "O48": [1.98, -0.57, -1.19], "O50": [-1.35, -1.68, -1.08], "O93": [-1.45, 1.21, -1.57], "O100": [-0.11, -0.93, 2.63], "O81": [-1.56, 1.34, 1.91], "O64": [2.11, 1.85, -0.77], "Al172": [-0.1, 0.89, 2.96], "O221": [-0.46, -3.27, 0.75], "O201": [-2.55, -1.68, 1.58], "O196": [0.55, 2.53, 2.36], "O117": [0.02, 3.52, -0.01], "Al148": [-0.95, 3.11, 1.45], "O104": [0.08, -0.39, -3.54], "Al123": [-0.94, -2.55, 2.34], "O247": [2.49, -2.55, 0.75], "O226": [0.35, -3.07, -2.08], "O53": [0.25, 2.89, -2.59], "O85": [-3.65, -0.42, -1.42], "O197": [-3.73, 1.0, 0.85], "O54": [2.13, 1.25, -3.55]}}, "change of HSE06's formation energy in a cell of twice the area, eV": 0.0}], "to_add_to_HSE06's_formation_energies_eV": {"with O from amorphous ZrO₂ that is in equilibrium with the element Zr": -5.16}, "charges_tried_and_not_held": {"HSE06": {"−1": "an electron lay in the stack's own empty states, wholly or in part"}, "r²SCAN": {"−1": "an electron lay in the stack's own empty states, wholly or in part", "−2": "an electron lay in the stack's own empty states, wholly or in part"}}, "agreement_of_the_functionals": {"formation_energies_of_one_sign": "3 of 3"}, "run_times": ["r²SCAN relaxation in our DFT code, 11 runs (249 to 250 atoms): 46 to 638 s each on 16 vCPUs (AMD EPYC, Intel Xeon).", "search of the defect's forms with the learned potential PET-MAD, 2 runs (249 atoms): 216 to 410 s each on 16 vCPUs (AMD EPYC, Intel Xeon).", "r²SCAN single point with a search for lower states in our DFT code, 4 runs (249 to 250 atoms): 138 to 527 s each on 16 vCPUs (AMD EPYC, Intel Xeon).", "r²SCAN rough single points on the proposed forms in our DFT code (249 atoms): 46 s on 16 vCPUs (Intel Xeon).", "relaxations with a learned potential, and not DFT, 6 runs (249 atoms): 5 to 19 s each on one shared H100.", "HSE06 relaxation in our DFT code, 4 runs (249 to 250 atoms): 357 to 3,958 s each on 16 vCPUs (AMD EPYC, Intel Xeon).", "HSE06 single point with a search for lower states in our DFT code, 6 runs (249 to 250 atoms): 613 to 11,760 s each on 32 vCPUs (AMD EPYC, Intel Xeon).", "HSE06 relaxation in our DFT code, 5 runs (249 to 500 atoms): 23 to 98 s each on one H100.", "HISS single point with a search for lower states in our DFT code, 3 runs (249 atoms): 54 to 114 s each on one H100.", "HISS single point with a search for lower states in our DFT code (250 atoms): 638 s on 32 vCPUs (AMD EPYC).", "TASK single point with a search for lower states in our DFT code, 4 runs (249 to 250 atoms): 159 to 1,135 s each on 16 vCPUs (AMD EPYC, Intel Xeon).", "HSE06 single point with a search for lower states in our DFT code, 2 runs (249 atoms): 38 to 100 s each on one H100."]}